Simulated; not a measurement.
{"formula": "BaAg10Zn2", "space_group": "Fmmm", "property": "Bader charges", "method": {"name": "r²SCAN, with Bader's analysis of the density", "program": "our DFT code", "known_error": "In our tests on over 100 crystals, our DFT code's and VASP's mean charges of an element differed by 0.01 e in the median, and by about 0.3 e at most, in perchlorates, where our DFT code's match a calculation with all the electrons."}, "notes": ["Sites are numbered by element in the order of the structure's list, and are given only where an element's atoms differ by 0.05 e or more.", "A Bader charge is not an oxidation state: in a salt it's usually smaller, and in an alloy it also counts how the atoms share the space.", "Our own script averages the atoms' charges, and gives any maximum of the density on a bond between two like atoms of a non-metal or metalloid to those atoms.", "Electrons between the atoms, as in an electride, count as an atom's unless the density has a maximum there."], "structure": {"cell": {"a": 5.399, "b": 13.112, "c": 14.074}, "sites": [["Ba", "4a", 0, 0, 0], ["Ag", "8e", 0.25, 0.25, 0], ["Ag", "16m", 0, 0.1123, 0.3783], ["Ag", "16m", 0, 0.1751, 0.1782], ["Zn", "8d", 0.25, 0, 0.25]], "relaxed_in": "r²SCAN", "starting_structure": "a calculated one from the Alexandria database"}, "values": {"mean_charges_e": {"Ba": 1.29, "Ag": -0.17, "Zn": 0.18}, "charges_of_unlike_sites_e": {"Ag1": -0.14, "Ag2": -0.23, "Ag3": -0.11}, "mean_basin_volumes_Å3": {"Ba": 25.2, "Ag": 19.5, "Zn": 14.5}}, "ground_state": {"method": "r²SCAN", "program": "our DFT code", "energy_above_hull_meV_per_atom": 18, "magnetic_order": "none"}, "run_times": {"this_property": ["Our DFT code, r²SCAN single point with Bader charges (13 atoms, 375 k-points): 16 s on 16 vCPUs (AMD EPYC)."]}}